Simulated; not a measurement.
{"formula": "Ba2AgO3", "space_group": "Immm", "property": "relaxed structure and formation energy", "method": {"name": "r²SCAN", "program": "dft", "known_error": "On oxides and halides in our tests, it missed measured formation enthalpies by 0.07 eV per atom and volumes by 1% on average. Its competing phases and elements may have used one too. Put on one zero, their energies agreed within 0.13 meV per atom in nine of ten, but about one magnetic run in fifty ended in another state."}, "notes": ["A learned potential took the relaxation's first steps, and DFT finished it. No distortion of lower symmetry was looked for, except any that an order of spins or orbitals brings, so the crystal may be unstable against one.", "The hull is built from a list of measured and predicted phases of these elements, in the same method. Most of those were relaxed by a learned potential and then loosely by DFT, which in a few left the potential's cell as it was.", "In our tests the cohesive energies of 22 transition metals missed by 0.4 eV per atom on average, and a compound carries its elements' errors in proportion.", "A label such as O1 counts that element's sites, in the structure's order.", "The formation energy is relative to fcc Ag, bcc Ba and O₂ molecules.", "Our list of phases has no other structure of this formula, so none was compared.", "Its gap is called direct or indirect in the zone of the magnetic cell, which is twice as large as the crystal's primitive cell and folds its bands.", "r²SCAN can choose the wrong magnetic order, or give one to a crystal that really has none."], "caution": "Some of these results are doubtful; see the notes after them.", "values": {"formation_energy_eV_per_atom": -2.044, "energy_above_hull_meV_per_atom": 0, "cohesive_energy_eV_per_atom": 4.62, "band_gap_eV": 0.2, "gap_is_direct": false, "least_direct_gap_eV": 0.27, "density_g_per_cm3": 6.55, "volume_Å3_per_atom": 18.18, "magnetic_order": "antiferromagnetic", "kind_of_order_is_decided_in_this_method": true, "net_moment_μB_per_formula_unit": 0.0, "dimensions_of_bonding": 3, "is_polar": false, "nearest_neighbours_Å": {"Ag–O": 2.13, "Ba–O": 2.64}, "neighbours": {"Ag": "4 O (2 at 2.13 and 2 at 2.15 Å) [AgO₄ square]", "Ba": "7 O (1 at 2.64, 2 at 2.73 and 4 at 2.86 Å)", "O1": "2 Ag at 2.15 Å (180° apart) and 4 Ba at 2.73 Å", "O2": "1 Ag at 2.13 Å and 5 Ba (1 at 2.64 and 4 at 2.86 Å)"}, "shortest_distances_of_other_pairs_Å": {"Ag–Ba": 3.48, "Ag–Ag": 3.75, "Ba–Ba": 3.75}, "lowest_mixture_of_other_formulas": [{"formula": "BaAgO2", "space_group": "P4/mmm", "share_of_atoms": 0.667, "formation_energy_eV_per_atom": -1.62, "structure_is_from": "the Materials Project"}, {"formula": "BaO", "space_group": "Fm-3m", "share_of_atoms": 0.333, "formation_energy_eV_per_atom": -2.759, "structure_is_from": "the Materials Project"}], "energy_above_that_mixture_meV_per_atom": -44}, "structure": {"cell": {"a": 3.748, "b": 4.305, "c": 13.519}, "sites": [["Ag", "2a", 0, 0, 0], ["Ba", "4i", 0, 0, 0.3527], ["O", "2d", 0.5, 0, 0.5], ["O", "4i", 0, 0, 0.1577]], "relaxed_in": "r²SCAN", "before_relaxation": {"source": "a calculated one, made by putting other elements into a structure from the Materials Project or the Crystallography Open Database and relaxing it with the learned potential PET-OMat", "space_group": "Immm", "cell": {"a": 3.816, "b": 4.346, "c": 13.677}, "sites": [["Ag", "2a", 0, 0, 0], ["Ba", "4i", 0, 0, 0.3531], ["O", "2d", 0.5, 0, 0.5], ["O", "4i", 0, 0, 0.1579]]}}, "notes_on_the_results": {"notes": ["Through its 4 O, Ag shares edges with 8 Ba, and corners with 2 Ag (Ag–O–Ag 180°) and 2 Ba. Through its 7 O, Ba shares faces with 2 Ba, edges with 4 Ag and 7 Ba, and corners with 1 Ag and 6 Ba.", "The relaxed crystal is itself among the listed phases, one built by analogy with a form of Ba₂CuO₃.", "In r²SCAN, a gap as narrow as this crystal's is often half the real one, or less."]}, "run_times": {"relaxation_and_ground_state": ["The learned potential PET-MAD, first guess at the structure, which DFT may not use (6 atoms): 12 s on 4 vCPUs (Intel Xeon).", "r²SCAN single point, 10 runs: from 5 s (6 atoms, 200 k-points, light settings) to 21 s (6 atoms, 960 k-points) on 4 vCPUs, summing to 1.7 min.", "r²SCAN single point, 2 runs (12 atoms, spin-polarised, light settings): 8 s (120 k-points) and 10 s (128 k-points) on 16 vCPUs.", "r²SCAN single point (12 atoms, 480 k-points, spin-polarised): 3 s on one H100 GPU.", "r²SCAN relaxation (6 atoms, 392 k-points, 5 steps): 11 s on 4 vCPUs (AMD EPYC).", "r²SCAN single point with band energies, 2 runs (12 atoms, 480 k-points, spin-polarised): 25 s (bands at 36 k-points) and 40 s (bands at 193 k-points) on 16 vCPUs (AMD EPYC).", "Together these used 30 vCPU-minutes and 3 s of an H100."]}}